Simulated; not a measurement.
{"layers_of": "OH", "formula": "HO", "series": "Only the coverage changes.", "face": "Mo(321)", "about": "Part of a network of reactions for the thermal atomic layer deposition of Mo on itself. The slab was cut from the crystal at rev-vdW-DF2's lattice (a = 3.149 Å), and is 8.2 Å thick, with its lowest 45% of atoms held. It has narrow (110) terraces, between close-packed steps. In rev-vdW-DF2's tests of this slab with Cl, CO and an adatom, a finer k-mesh than the energies' moved an energy of adsorption by up to 0.02 eV (0.9%), a wider cell (where the site was the same) by 0.010 eV (0.5%), and more held layers by 0.007 eV (0.4%), where the percentages are of those energies' mean size.", "method": "Plane-wave PAW DFT in our DFT code. rev-vdW-DF2 made the structures and vibrations, from starts that learned potentials proposed, and r²SCAN+rVV10, optB88-vdW and RPBE are single points on those structures. optB88-vdW is close kin to rev-vdW-DF2, so their agreement shows little. RPBE has no dispersion, so it binds large fragments too weakly, to the slab and to each other. A star marks what is adsorbed. Energies are electronic, with no zero-point energy unless they say so. PET-MAD ran with D3 dispersion. The slab is Mo66, with its lowest 30 atoms held, in a cell of 1.11 nm² by 25 Å, with a dipole correction. Its k-mesh is 2×2 shifted for structures and 3×3 for energies, which are extrapolated from a Gaussian smearing of 0.2 eV. Each energy had a search for lower electronic states. rev-vdW-DF2's also tested for a magnet, and the other methods have spin only where it found one. Each layer is the lowest that was found with every copy whole and touching the slab, and with no atom of the slab over about 1.8 Å from its site. It has to repeat with the cell, so an order that doesn't fit is missed. Copies may not come within bonding distance, of about 1.25 single bonds, except by metal, Si or B atoms, or as bare P. Nothing here tests a layer against breaking up, or against a compound of the film.", "known_errors": ["Against 9 binding energies of H, O and small molecules on Ru, Rh and Ir, derived from measurements, the mean absolute error was 0.33 eV (29% of the mean size) in rev-vdW-DF2, 0.49 (43%) in r²SCAN+rVV10, 0.33 (29%) in optB88-vdW and 0.29 (25%) in RPBE. In rev-vdW-DF2, all of them were too strong. RPBE's error is mostly that of NH₃ and two alkanes, which it binds too weakly or not at all. In rev-vdW-DF2, 7 differences between them of over 0.2 eV (0.61 on average) were 25% off, and 100% had the right sign. So rev-vdW-DF2 missed our pass mark (0.2 eV and 25%, with differences under 50% off and 85% right in sign). Trends between faces are barely tested. No measured case had a halogen, a precursor or a large ligand, or was on Mo or a compound.", "Against the 7 densest layers seen in vacuum on Ru and Rh, the mean absolute error was 0.10 of a layer (17% of the mean size) in rev-vdW-DF2, 0.14 (23%) in r²SCAN+rVV10, 0.10 (17%) in optB88-vdW and 0.08 (14%) in RPBE. Ours end where one more molecule binds by under 30 kT, partly at assumed temperatures, and Cl's and Br's were 56% and 31% too dense in rev-vdW-DF2, though slow sticking may limit the measured ones. Against 2 measured falls of binding with coverage on Ru, the mean absolute error was 0.18 eV (41% of the mean size) in rev-vdW-DF2, 0.15 (34%) in r²SCAN+rVV10, 0.18 (40%) in optB88-vdW and 0.07 (16%) in RPBE. So rev-vdW-DF2 met our pass mark (20% in the layers, and 0.2 eV and 50% in the falls). No measured case was of a large ligand, or on Mo or a compound.", "For 42 random fragments and faces, a search twice as long from another seed differed by 0.010 eV a copy on average over 216 counts (4% of their mean change with coverage), and 0.24 at worst, where no atom of the slab had moved by over 0.8 Å. Where one had, it was 0.037 eV a copy on average over 69 counts (11% of their mean change with coverage), and 0.23 at worst.", "In 54 random cases with no spin in the narrower cells, VASP's r²SCAN+rVV10 gave the changes in a copy's mean energy with coverage within 0.011 eV of this program's on average (2.4% of their mean size), and 0.05 eV at worst."], "search": "At each count the learned potential PET-MAD began 80 to 112 relaxations, of ordered and random arrangements and of changes to the lowest. Another learned potential also ranked the lowest, with short anneals. DFT relaxed up to 4 of each count, and a lower one may exist.", "reaction": "H2O(g) → OH* + 0.5 H2(g)", "how_to_read": "A further copy's energy is the mean for those added since the row before. Structures have z from the clean slab's highest atom. Distances between copies leave out H. Only the last listed copy vibrates, with everything else still, and it needn't be a typical one.", "clean_face_in_rev-vdW-DF2": {"sides_Å": [[9.96, 0.0], [-1.99, 11.18]], "repeats_of_its_smallest_cell": 6, "work_function_eV": 4.45, "highest_atoms_Å": "Mo 5.02 -0.02 -2.32; Mo 5.02 9.29 -2.31; Mo 3.02 1.84 -2.32; Mo 7.01 7.43 -2.32; Mo -0.96 5.56 -2.31; Mo 1.03 3.70 -2.32; Mo 6.00 2.38 -1.45; Mo 7.99 0.52 -1.45; Mo 4.01 4.24 -1.45; Mo 7.99 9.83 -1.45; Mo 0.03 7.97 -1.45; Mo 2.02 6.10 -1.45; Mo 0.97 10.40 -0.74; Mo 2.96 8.54 -0.74; Mo 0.97 1.08 -0.74; Mo 4.95 6.67 -0.74; Mo 6.94 4.81 -0.74; Mo 8.93 2.95 -0.74; Mo 3.97 10.88 0.00; Mo 5.96 9.02 0.00; Mo 3.96 1.57 0.00; Mo 7.95 7.16 0.00; Mo -0.02 5.30 0.00; Mo 1.97 3.43 0.00"}, "layers": [{"copies": 1, "per_nm²": 0.9, "each_further_copy_eV": {"rev-vdW-DF2": -1.81, "r²SCAN+rVV10": -1.99, "optB88-vdW": -1.86, "RPBE": -1.45, "range": "0.54 eV, 30% of their mean size (0.18 eV without RPBE)", "signs": "agree"}, "in_rev-vdW-DF2": {"copies_by_their_bonds": {"O to 2 Mo": 1}, "bonds_to_the_slab_Å": {"O–Mo": "2.10 to 2.11"}, "mean_bader_charge_e": -0.61, "work_function_eV": 4.33, "largest_move_of_a_slab_atom_Å": 0.11, "the_last_copy's_wavenumbers_cm-1": "119 287 419 484 680 3635", "structure_Å": "O 1.18 4.54 1.64; H 1.76 5.15 2.13"}}, {"copies": 4, "per_nm²": 3.6, "each_further_copy_eV": {"rev-vdW-DF2": -1.79, "r²SCAN+rVV10": -1.98, "optB88-vdW": -1.84, "RPBE": -1.42, "range": "0.56 eV, 32% of their mean size (0.19 eV without RPBE)", "signs": "agree"}, "mean_of_all_copies_eV": {"rev-vdW-DF2": -1.79, "r²SCAN+rVV10": -1.98, "optB88-vdW": -1.85, "RPBE": -1.43}, "in_rev-vdW-DF2": {"copies_by_their_bonds": {"O to 2 Mo": 4}, "bonds_to_the_slab_Å": {"O–Mo": "2.07 to 2.15"}, "to_the_nearest_other_copy_Å": "2.85 to 5.32", "mean_bader_charge_e": -0.6, "work_function_eV": 3.89, "largest_move_of_a_slab_atom_Å": 0.18, "the_last_copy's_wavenumbers_cm-1": "125 308 442 514 684 3639", "structure_Å": "O 9.23 6.49 1.72; H 8.83 6.08 2.51; O 7.05 8.32 1.72; H 7.63 8.93 2.20; O 5.18 0.81 1.64; H 5.77 1.44 2.09; O 1.23 4.41 1.68; H 1.77 5.05 2.18"}}, {"copies": 6, "per_nm²": 5.4, "each_further_copy_eV": {"rev-vdW-DF2": -1.62, "r²SCAN+rVV10": -1.83, "optB88-vdW": -1.67, "RPBE": -1.2, "range": "0.63 eV, 40% of their mean size (0.21 eV without RPBE)", "signs": "agree"}, "mean_of_all_copies_eV": {"rev-vdW-DF2": -1.74, "r²SCAN+rVV10": -1.93, "optB88-vdW": -1.79, "RPBE": -1.35}, "in_rev-vdW-DF2": {"copies_by_their_bonds": {"O to 2 Mo": 6}, "bonds_to_the_slab_Å": {"O–Mo": "2.08 to 2.10"}, "to_the_nearest_other_copy_Å": "2.75", "mean_bader_charge_e": -0.59, "work_function_eV": 3.45, "largest_move_of_a_slab_atom_Å": 0.17, "the_last_copy's_wavenumbers_cm-1": "127 368 452 568 695 3626", "structure_Å": "O 7.03 8.13 1.75; H 7.58 8.74 2.28; O 5.04 0.68 1.75; H 5.59 1.29 2.28; O 9.26 6.52 1.69; H 8.86 6.11 2.47; O 3.29 2.79 1.69; H 2.89 2.38 2.47; O 5.28 10.24 1.69; H 4.88 9.83 2.47; O 1.06 4.41 1.75; H 1.60 5.02 2.28"}}, {"copies": 8, "per_nm²": 7.2, "each_further_copy_eV": {"rev-vdW-DF2": -1.3, "r²SCAN+rVV10": -1.43, "optB88-vdW": -1.35, "RPBE": -0.64, "range": "0.79 eV, 67% of their mean size (0.13 eV without RPBE)", "signs": "agree"}, "mean_of_all_copies_eV": {"rev-vdW-DF2": -1.63, "r²SCAN+rVV10": -1.81, "optB88-vdW": -1.68, "RPBE": -1.17}, "in_rev-vdW-DF2": {"copies_by_their_bonds": {"O to 2 Mo": 6, "O to 3 Mo": 2}, "bonds_to_the_slab_Å": {"O–Mo": "2.08 to 2.28"}, "to_the_nearest_other_copy_Å": "2.73 to 2.78", "mean_bader_charge_e": -0.61, "work_function_eV": 3.27, "largest_move_of_a_slab_atom_Å": 0.18, "the_last_copy_is_bonded": "O to 3 Mo", "the_last_copy's_wavenumbers_cm-1": "241 324 454 672 786 3340", "structure_Å": "O 3.55 3.10 1.58; H 3.27 2.78 2.46; O 7.53 8.68 1.58; H 7.26 8.37 2.46; O 5.05 0.75 1.75; H 5.64 1.37 2.22; O -0.92 6.34 1.75; H -0.34 6.96 2.22; O 1.11 4.44 1.74; H 1.68 5.05 2.24; O 5.09 10.02 1.74; H 5.66 10.64 2.24; O 5.10 4.97 0.34; H 4.70 4.49 1.11; O -0.88 10.56 0.34; H -1.27 10.08 1.11"}}, {"copies": 10, "per_nm²": 9.0, "each_further_copy_eV": {"rev-vdW-DF2": -1.19, "r²SCAN+rVV10": -1.33, "optB88-vdW": -1.25, "RPBE": -0.59, "range": "0.74 eV, 68% of their mean size (0.14 eV without RPBE)", "signs": "agree"}, "mean_of_all_copies_eV": {"rev-vdW-DF2": -1.54, "r²SCAN+rVV10": -1.71, "optB88-vdW": -1.59, "RPBE": -1.06}, "in_rev-vdW-DF2": {"copies_by_their_bonds": {"O to 2 Mo": 7, "O to 3 Mo": 3}, "bonds_to_the_slab_Å": {"O–Mo": "2.10 to 2.28"}, "to_the_nearest_other_copy_Å": "2.68 to 2.95", "mean_bader_charge_e": -0.62, "work_function_eV": 2.89, "largest_move_of_a_slab_atom_Å": 0.17, "the_last_copy_is_bonded": "O to 3 Mo", "the_last_copy's_wavenumbers_cm-1": "279 312 427 548 662 3572", "structure_Å": "O 3.05 2.50 1.76; H 3.58 3.14 2.27; O -0.43 6.79 1.56; H -0.62 6.54 2.49; O 3.60 7.16 0.87; H 2.98 6.42 1.06; O 1.22 4.55 1.75; H 0.78 3.99 2.42; O 7.30 8.46 1.68; H 6.81 8.15 2.46; O 1.09 8.61 0.32; H 0.73 8.13 1.11; O 5.55 1.22 1.59; H 5.26 0.91 2.46; O 7.08 3.11 0.36; H 6.68 2.62 1.12; O 5.06 10.04 1.75; H 5.64 10.67 2.21; O -0.93 10.58 0.36; H -1.22 10.26 1.24"}}, {"copies": 12, "per_nm²": 10.8, "each_further_copy_eV": {"rev-vdW-DF2": -0.96, "r²SCAN+rVV10": -1.11, "optB88-vdW": -1.03, "RPBE": -0.35, "range": "0.76 eV, 88% of their mean size (0.15 eV without RPBE)", "signs": "agree"}, "mean_of_all_copies_eV": {"rev-vdW-DF2": -1.44, "r²SCAN+rVV10": -1.61, "optB88-vdW": -1.5, "RPBE": -0.94}, "in_rev-vdW-DF2": {"copies_by_their_bonds": {"O to 2 Mo": 8, "O to 3 Mo": 4}, "bonds_to_the_slab_Å": {"O–Mo": "2.10 to 2.24"}, "to_the_nearest_other_copy_Å": "2.72 to 2.87", "mean_bader_charge_e": -0.62, "work_function_eV": 2.55, "largest_move_of_a_slab_atom_Å": 0.18, "the_last_copy_is_bonded": "O to 2 Mo", "the_last_copy's_wavenumbers_cm-1": "156 288 398 706 742 3558", "structure_Å": "O 3.46 3.03 1.61; H 3.06 2.78 2.46; O -0.40 6.74 1.61; H -0.67 6.40 2.48; O 3.59 7.30 1.02; H 3.97 7.90 1.70; O 1.01 4.33 1.76; H 1.57 4.96 2.26; O 7.44 8.61 1.61; H 7.04 8.35 2.46; O 1.07 8.62 0.33; H 0.79 8.15 1.15; O 5.57 1.15 1.62; H 5.30 0.81 2.49; O 7.05 3.04 0.33; H 6.77 2.57 1.15; O 4.99 9.92 1.76; H 5.55 10.55 2.26; O -0.93 10.51 0.33; H -1.28 10.18 1.18; O 5.04 4.92 0.33; H 4.69 4.58 1.18; O 9.57 1.71 1.02; H 9.94 2.31 1.70"}}, {"copies": 14, "per_nm²": 12.6, "each_further_copy_eV": {"rev-vdW-DF2": -0.85, "r²SCAN+rVV10": -0.99, "optB88-vdW": -0.89, "RPBE": -0.17, "range": "0.82 eV, 113% of their mean size (0.14 eV without RPBE)", "signs": "agree"}, "mean_of_all_copies_eV": {"rev-vdW-DF2": -1.36, "r²SCAN+rVV10": -1.52, "optB88-vdW": -1.41, "RPBE": -0.83}, "in_rev-vdW-DF2": {"copies_by_their_bonds": {"O to 2 Mo": 9, "O to 3 Mo": 5}, "bonds_to_the_slab_Å": {"O–Mo": "2.09 to 2.25"}, "to_the_nearest_other_copy_Å": "2.53 to 2.87", "mean_bader_charge_e": -0.61, "work_function_eV": 2.81, "largest_move_of_a_slab_atom_Å": 0.27, "the_last_copy_is_bonded": "O to 2 Mo", "the_last_copy's_wavenumbers_cm-1": "169 357 424 581 626 3623", "structure_Å": "O 1.05 8.54 0.34; H 0.78 8.13 1.20; O 1.72 5.13 1.41; H 1.39 4.86 2.29; O 9.34 3.74 1.56; H 8.45 3.92 1.92; O 7.46 8.75 1.56; H 7.09 8.63 2.45; O 3.58 7.31 1.00; H 2.97 6.56 1.23; O -0.96 10.46 0.28; H -1.38 9.99 1.06; O 7.02 3.04 0.28; H 6.63 2.49 1.03; O 3.35 -0.02 1.56; H 2.46 0.14 1.94; O 5.02 4.91 0.35; H 4.70 4.56 1.20; O 3.44 2.98 1.67; H 3.05 2.65 2.50; O 4.86 9.77 1.76; H 4.26 9.02 2.01; O 9.02 1.15 0.40; H 8.86 1.02 1.36; O 5.73 1.24 1.49; H 5.43 0.91 2.36; O 9.40 6.74 1.65; H 9.06 6.39 2.50"}}, {"copies": 16, "per_nm²": 14.4, "each_further_copy_eV": {"rev-vdW-DF2": -0.97, "r²SCAN+rVV10": -1.14, "optB88-vdW": -0.99, "RPBE": -0.22, "range": "0.92 eV, 111% of their mean size (0.17 eV without RPBE)", "signs": "agree"}, "mean_of_all_copies_eV": {"rev-vdW-DF2": -1.31, "r²SCAN+rVV10": -1.47, "optB88-vdW": -1.36, "RPBE": -0.75}, "in_rev-vdW-DF2": {"copies_by_their_bonds": {"O to 2 Mo": 10, "O to 3 Mo": 6}, "bonds_to_the_slab_Å": {"O–Mo": "2.07 to 2.24"}, "to_the_nearest_other_copy_Å": "2.50 to 2.72", "mean_bader_charge_e": -0.6, "work_function_eV": 2.83, "largest_move_of_a_slab_atom_Å": 0.29, "the_last_copy_is_bonded": "O to 2 Mo", "the_last_copy's_wavenumbers_cm-1": "152 373 432 587 625 3616", "structure_Å": "O 1.02 8.56 0.38; H 0.75 8.19 1.25; O 1.60 5.03 1.50; H 1.24 4.78 2.38; O 9.21 3.70 1.58; H 8.31 3.86 1.92; O 7.58 8.71 1.51; H 7.17 8.40 2.35; O 3.01 6.74 0.27; H 2.59 6.20 1.03; O -0.99 10.43 0.30; H -1.35 9.94 1.10; O 5.27 7.46 1.57; H 4.37 7.62 1.91; O 1.25 1.90 1.57; H 0.41 2.29 1.91; O 6.97 3.02 0.25; H 6.57 2.49 1.02; O 3.30 0.08 1.55; H 2.44 0.43 1.90; O 5.01 4.84 0.32; H 4.65 4.36 1.12; O 3.61 3.12 1.54; H 3.16 2.82 2.34; O 5.43 10.44 1.64; H 5.05 10.14 2.49; O 8.92 1.09 0.31; H 8.64 0.68 1.16; O 5.65 1.29 1.47; H 5.22 1.02 2.31; O 9.35 6.66 1.67; H 8.94 6.33 2.49"}}, {"copies": 18, "per_nm²": 16.2, "each_further_copy_eV": {"rev-vdW-DF2": -0.76, "r²SCAN+rVV10": -0.88, "optB88-vdW": -0.79, "RPBE": -0.09, "range": "0.79 eV, 125% of their mean size (0.12 eV without RPBE)", "signs": "agree"}, "mean_of_all_copies_eV": {"rev-vdW-DF2": -1.25, "r²SCAN+rVV10": -1.41, "optB88-vdW": -1.3, "RPBE": -0.68}, "in_rev-vdW-DF2": {"copies_by_their_bonds": {"O to 2 Mo": 12, "O to 3 Mo": 6}, "bonds_to_the_slab_Å": {"O–Mo": "2.07 to 2.35"}, "to_the_nearest_other_copy_Å": "2.47 to 2.67", "mean_bader_charge_e": -0.59, "work_function_eV": 3.04, "largest_move_of_a_slab_atom_Å": 0.27, "the_last_copy_is_bonded": "O to 2 Mo", "the_last_copy's_wavenumbers_cm-1": "250 383 430 706 751 3578", "structure_Å": "O 0.96 8.56 0.29; H 0.71 8.14 1.15; O 1.64 4.97 1.52; H 1.20 4.69 2.35; O 9.23 3.74 1.55; H 8.38 4.13 1.88; O 7.64 8.74 1.51; H 7.35 8.61 2.43; O 7.22 5.50 1.64; H 6.32 5.35 2.00; O 2.97 6.69 0.28; H 2.64 6.21 1.09; O -1.02 10.43 0.26; H -1.37 9.90 1.06; O 5.15 7.57 1.57; H 5.85 7.11 2.08; O 1.24 1.93 1.54; H 0.39 2.31 1.88; O 3.20 9.34 1.49; H 3.85 8.71 1.89; O 6.94 2.95 0.29; H 6.61 2.46 1.10; O 3.19 0.12 1.52; H 2.35 0.52 1.84; O 4.97 4.84 0.30; H 4.55 4.28 1.05; O 3.64 3.13 1.50; H 3.23 2.89 2.35; O 5.64 10.59 1.52; H 5.26 10.41 2.40; O 8.94 1.10 0.27; H 8.58 0.59 1.07; O 5.57 1.19 1.55; H 5.06 0.83 2.30; O 9.54 6.78 1.55; H 9.08 6.45 2.35"}}], "denser_layers": "With 19 copies PET-MAD's relaxations left no such layer: two copies came within bonding distance (32 starts). DFT didn't try that count. So the last row is where the search ended, and a real layer may saturate before or after it.", "lower_structures": ["In rev-vdW-DF2, with 18 in the cell, a start in which two copies came within bonding distance ended 0.62 eV a cell lower, so that layer is at best metastable."], "whether_the_methods_agree_on_further_copies": {"margin_eV": 0.05, "on_each_member's_sign": {"agree": 9, "disagree": 0}, "on_each_pair's_order": {"agree": 33, "disagree": 0, "too_close_to_tell": 3}}, "run_times": ["a search for a fragment's layers with the learned potential PET-MAD (114 atoms): 3,043 s on 16 vCPUs (AMD EPYC).", "anneals by molecular dynamics, and relaxations with a learned potential, and not DFT, 9 runs (68 to 102 atoms): 62 to 107 s each on one shared H100.", "relaxations with a learned potential, and not DFT, 9 runs (68 to 102 atoms): 1 to 2 s each on one shared H100.", "rev-vdW-DF2 relaxation of a slab in our DFT code, 35 runs (66 to 102 atoms): 29 to 233 s each on 16 vCPUs (AMD EPYC, Intel Xeon).", "rev-vdW-DF2 single point on a slab in our DFT code, with a search for lower electronic states, 11 runs (66 to 102 atoms): 16 to 604 s each on 16 vCPUs (AMD EPYC).", "r²SCAN+rVV10 single point on a slab in our DFT code, with a search for lower electronic states, 10 runs (66 to 102 atoms): 117 to 237 s each on 16 vCPUs (AMD EPYC).", "optB88-vdW single point on a slab in our DFT code, with a search for lower electronic states, 10 runs (66 to 102 atoms): 36 to 89 s each on 16 vCPUs (AMD EPYC, Intel Xeon).", "RPBE single point on a slab in our DFT code, with a search for lower electronic states, 10 runs (66 to 102 atoms): 34 to 236 s each on 16 vCPUs (AMD EPYC, Intel Xeon).", "rev-vdW-DF2 force constants of an adsorbate by finite differences in our DFT code, 9 runs (68 to 102 atoms): 202 to 1,010 s each on 16 vCPUs (AMD EPYC, Intel Xeon)."]}